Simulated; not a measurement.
{"formula": "Pd5Cd", "space_group": "Cmmm", "property": "orbital make-up of the electronic states", "method": {"name": "r²SCAN, with Löwdin's projections of the states", "program": "our DFT code", "known_error": "In our tests on 61 crystals, our DFT code and VASP agreed within 0.05 eV on a centre and 1 point on a share nine times in ten, but another choice of orbitals often changes a share by 10 to 60% of itself, and typically moves a centre by 0.1 eV, or by 0.3 for an early metal's d and 0.7 for a metal's p."}, "notes": ["Our DFT code projects the states on free atoms' orbitals, made orthogonal by Löwdin's method, and our own script averages over energy, so counts and shares are approximate.", "A shell's centre is the mean energy of the middle 80% of its filled states, over all its element's atoms, and its marks are the means around their 10% and 90% points. Its count includes its share of the bonds, so a formally empty shell has one too.", "In our tests against measurement (in arXiv:1505.05245 and arXiv:2007.11150), r²SCAN put the d states of Zn and Cd 1.6 to 3.2 eV too high.", "Energies are from the Fermi level, and states are counted down to −12 eV, or −17 for Cd 4d. A shell may have gaps between its marks, so its centre is a mean and needn't be a level. Weight in a distant band can pull a mark far out, and the centre too.", "Densities of states are of both spins, and are converged to about 5%, except beside narrow peaks and in dips. Those at the Fermi level are averaged over about 0.1 eV, so beside a steep edge they take in its tail.", "The rest of the states lies in shells that aren't named, such as most elements' outer s, or in no orbital, as between the atoms. Most metals' empty p shells aren't projected on, so their neighbours' counts and shares take in part of that weight."], "values": {"filled_shells": {"Pd 4d": {"electrons_per_atom": 9.4, "centre_eV": -2.34, "lower_mark_eV": -4.2, "upper_mark_eV": -0.5}, "Cd 4d": {"electrons_per_atom": 10.0, "centre_eV": -8.58, "lower_mark_eV": -8.7, "upper_mark_eV": -8.0}}, "states_at_the_fermi_level_per_eV_per_atom": 1.04, "mean_states_per_eV_per_atom_in_ranges_from_the_fermi_level": {"−1.5 to 0 eV": 1.73, "−0.3 to 0 eV": 1.41, "0 to 0.3 eV": 0.69, "0 to 1.5 eV": 0.36}, "shares_at_the_fermi_level_percent": {"Pd 4d": 92, "the rest": 8}, "states_at_the_fermi_level_per_eV_per_atom_of_its_element": {"Pd 4d": 1.14, "Cd 4d": 0.009}}, "structure": {"cell": {"a": 3.891, "b": 12.005, "c": 3.988}, "sites": [["Pd", "2a", 0, 0, 0], ["Pd", "4i", 0, 0.3316, 0], ["Pd", "4j", 0, 0.1683, 0.5], ["Cd", "2c", 0.5, 0, 0.5]], "relaxed_in": "r²SCAN", "starting_structure": "a calculated one from the Alexandria database"}, "ground_state": {"method": "r²SCAN", "program": "our DFT code", "energy_above_hull_meV_per_atom": 0, "magnetic_order": "none"}, "notes_on_the_results": {"notes": ["Within 1.5 eV of the Fermi level the density of states, per eV and atom and averaged over about 0.1 eV, is highest (2.12) at −0.85 eV. Within 1.5 eV of the Fermi level it is lowest (0.23) at +0.55 eV."]}, "run_times": {"this_property": ["Our DFT code, r²SCAN single point with density of states (6 atoms, 900 k-points, 5,508-point k-mesh for the density of states): 32 s on 16 vCPUs (Intel Xeon)."]}}